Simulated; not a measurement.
{"formula": "C10H12CuN2O8S2", "space_group": "P2_1/c", "property": "orbital make-up of the electronic states", "method": {"name": "r²SCAN+rVV10, with Löwdin's projections of the states", "program": "our DFT code", "known_error": "In our tests on 61 crystals, our DFT code and VASP agreed within 0.05 eV on a centre and 1 point on a share nine times in ten, but another choice of orbitals often changes a share by 10 to 60% of itself, and typically moves a centre by 0.1 eV, or by 0.3 for an early metal's d and 0.7 for a metal's p."}, "notes": ["Our DFT code projects the states on free atoms' orbitals, made orthogonal by Löwdin's method, and our own script averages over energy, so counts and shares are approximate.", "A shell's centre is the mean energy of the middle 80% of its filled states, over all its element's atoms, and its marks are the means around their 10% and 90% points. Its count includes its share of the bonds, so a formally empty shell has one too.", "Energies are from the valence-band top, and states are counted down to −12 eV. A shell may have gaps between its marks, so its centre is a mean and needn't be a level. Weight in a distant band can pull a mark far out, and the centre too.", "The shares of the highest filled and the lowest empty state are means over any states that are degenerate with them. Those within 0.3 eV can differ, since a flatter band nearby can outweigh that state.", "The rest of the states lies in shells that aren't named, such as most elements' outer s, or in no orbital, as between the atoms. Most metals' empty p shells aren't projected on, so their neighbours' counts and shares take in part of that weight.", "The remaining notes are on the crystal's structure and ground state.", "r²SCAN binds monovalent Cu in oxides too weakly against divalent Cu and the metal, by about 0.1 eV for each Cu atom in our test against measurement. So it makes Cu₂O unstable against CuO and Cu, though the real one is stable.", "Without a U, the gap in r²SCAN+rVV10 of a compound with moments on an open d shell can be several times too narrow.", "r²SCAN+rVV10 can choose the wrong magnetic order, or give one to a crystal that really has none."], "caution": "Some of these results are doubtful; see the notes after them.", "structure": {"cell": {"a": 8.931, "b": 8.743, "c": 9.999, "beta": 119.63}, "sites": [["N", "4e", 0.1358, 0.0368, 0.2244], ["H", "4e", 0.0336, 0.6473, 0.783], ["H", "4e", 0.2167, 0.5148, 0.3991], ["H", "4e", 0.246, 0.2253, 0.1841], ["H", "4e", 0.2877, 0.5795, 0.5655], ["H", "4e", 0.4299, 0.1103, 0.6568], ["H", "4e", 0.4422, 0.2196, 0.9629], ["Cu", "2a", 0, 0, 0], ["C", "4e", 0.1258, 0.5544, 0.8275], ["C", "4e", 0.229, 0.5295, 0.9838], ["C", "4e", 0.2463, 0.1549, 0.2731], ["C", "4e", 0.3464, 0.0902, 0.5352], ["C", "4e", 0.3541, 0.1847, 0.4278], ["O", "4e", 0.0467, 0.7209, 0.0437], ["O", "4e", 0.2213, 0.0066, 0.9976], ["O", "4e", 0.2442, 0.5452, 0.246], ["O", "4e", 0.3572, 0.7404, 0.6689], ["S", "4e", 0.2161, 0.6487, 0.1214]], "relaxed_in": "r²SCAN+rVV10", "starting_structure": "a measured one from the Crystallography Open Database"}, "values": {"filled_shells": {"N 2p": {"electrons_per_atom": 3.6, "centre_eV": -5.1, "lower_mark_eV": -10.5, "upper_mark_eV": -1.6}, "H 1s": {"electrons_per_atom": 0.6, "centre_eV": -6.5, "lower_mark_eV": -10.2, "upper_mark_eV": -3.5}, "Cu 3d": {"electrons_per_atom": 9.3, "centre_eV": -1.85, "lower_mark_eV": -4.4, "upper_mark_eV": -0.4}, "C 2p": {"electrons_per_atom": 2.8, "centre_eV": -5.19, "lower_mark_eV": -10.3, "upper_mark_eV": -1.4}, "O 2p": {"electrons_per_atom": 4.9, "centre_eV": -3.66, "lower_mark_eV": -7.6, "upper_mark_eV": -1.2}, "S 3p": {"electrons_per_atom": 1.5, "centre_eV": -7.07, "lower_mark_eV": -11.1, "upper_mark_eV": -4.5}}, "shares_within_0.3_eV_of_the_valence_band_top_percent": {"Cu 3d": 49, "O 2p": 26, "N 2p": 12, "C 2p": 4, "H 1s": 1, "the rest": 7}, "shares_within_0.3_eV_of_the_conduction_band_bottom_percent": {"Cu 3d": 62, "O 2p": 14, "N 2p": 12, "C 2p": 2, "H 1s": 2, "the rest": 9}, "shares_of_the_highest_filled_state_percent": {"Cu 3d": 33, "O 2p": 24, "N 2p": 24, "C 2p": 7, "H 1s": 2, "the rest": 9}, "shares_of_the_lowest_empty_state_percent": {"Cu 3d": 62, "O 2p": 14, "N 2p": 12, "H 1s": 2, "C 2p": 2, "the rest": 9}, "other_spins_edge_below_the_valence_band_top_eV": 0.07, "other_spins_edge_above_the_conduction_band_bottom_eV": 1.36, "top_and_bottom_have_opposite_spins": true}, "ground_state": {"method": "r²SCAN+rVV10", "program": "our DFT code", "energy_above_hull_meV_per_atom": 223, "magnetic_order": "ferromagnetic", "kind_of_order_is_decided_in_this_method": false}, "notes_on_the_results": {"notes": ["What a shell has below the lowest energy that is counted, as in the 2s bands of N, O and F, is left out, so its count can be short. That limit may run through a band here, so the marks and centres of N 2p, H 1s, C 2p and S 3p may depend on it.", "The remaining notes are on the crystal's structure and ground state.", "The magnetic order is undecided, since the lowest states are too close to rank with confidence.", "The gap depends on the order: in r²SCAN+rVV10 and on the same k-points, another state, with opposed spins and no net moment, has a gap that is 0.06 eV wider."]}, "run_times": {"this_property": ["Our DFT code, r²SCAN+rVV10 single point with density of states (70 atoms, 3×3×3 k-mesh, 7×7×7 k-mesh for the density of states, spin-polarised): 5.8 min on 16 vCPUs (AMD EPYC)."]}}